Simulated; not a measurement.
{"material": "amorphous Sb₂₅As₁₄Se₆₁", "nominal_atomic_percent": {"As": 14.0, "Sb": 25.0, "Se": 61.0}, "how_its_cells_were_made": "A learned potential (a NEP) cooled 6 melts of about 100 atoms (starting temperature 1200 K) at 0.7 K/ps, under 0.3 GPa, and another, PET-MAD, annealed them. VASP, in r²SCAN+rVV10 without spin, then relaxed each glass's atoms and volume at 0 K. The melts were cooled under a load, which was chosen to bring six trial glasses near their measured densities. So fast a quench leaves more disorder than a real glass has, and the composition may really crystallise or unmix.", "cell": "Number 5 of 6. One cell's values scatter about the glass's.", "atoms_in_the_cell": {"As": 14, "Sb": 24, "Se": 60}, "structure": {"method": "A learned potential's quench, last relaxed in r²SCAN+rVV10 by our DFT code.", "cubic_cell_side_angstrom": 14.347, "positions_angstrom": {"As": [[3.86, 10.22, 12.09], [5.4, 0.55, 5.7], [12.86, 10.02, 0.29], [6.11, 5.56, 12.44], [7.25, 8.63, 14.15], [0.09, 7.21, 2.44], [13.93, 13.55, 14.07], [9.03, 0.8, 4.94], [8.09, 1.63, 0.99], [7.21, 7.59, 3.8], [7.99, 12.3, 0.33], [11.13, 12.4, 6.95], [11.55, 12.0, 10.64], [6.35, 9.83, 10.13]], "Sb": [[7.07, 1.96, 11.7], [12.48, 13.81, 3.98], [3.36, 7.13, 6.57], [11.34, 6.58, 7.3], [14.29, 4.19, 8.01], [14.02, 9.42, 9.17], [14.19, 2.59, 1.42], [3.35, 13.74, 13.2], [12.11, 7.81, 12.24], [7.29, 4.06, 5.15], [3.0, 11.46, 8.46], [7.39, 11.6, 3.7], [3.37, 1.43, 9.91], [8.54, 9.76, 7.31], [11.11, 4.62, 10.44], [3.8, 7.27, 2.6], [11.05, 1.06, 11.85], [4.18, 2.23, 1.0], [0.59, 10.98, 5.35], [1.93, 4.54, 12.91], [10.28, 7.27, 1.44], [5.19, 3.78, 8.22], [11.64, 3.79, 4.71], [0.43, 0.6, 7.5]], "Se": [[13.34, 6.03, 10.76], [10.06, 2.29, 3.31], [1.61, 0.12, 0.72], [12.47, 4.56, 2.36], [2.89, 2.0, 3.36], [8.72, 12.31, 6.6], [7.24, 6.77, 1.46], [3.92, 8.09, 13.26], [0.53, 2.7, 5.93], [10.88, 12.92, 12.81], [5.23, 8.93, 4.05], [3.32, 5.56, 4.47], [9.74, 6.54, 9.32], [9.31, 12.74, 2.33], [2.98, 5.18, 8.31], [5.66, 11.36, 8.41], [7.05, 4.44, 10.55], [12.23, 14.06, 9.71], [11.21, 5.94, 13.8], [2.66, 4.45, 1.09], [0.75, 7.74, 6.36], [14.09, 11.74, 1.4], [3.71, 14.28, 4.03], [13.71, 11.02, 11.28], [11.69, 0.34, 6.34], [3.79, 2.8, 12.44], [3.0, 0.05, 7.58], [9.4, 2.67, 13.66], [14.07, 6.38, 4.73], [2.19, 8.88, 9.26], [4.83, 2.91, 5.66], [6.13, 11.1, 12.21], [8.48, 2.36, 6.69], [9.96, 5.82, 5.13], [12.54, 8.81, 2.42], [2.71, 11.28, 13.87], [8.84, 9.32, 3.92], [1.76, 8.91, 2.8], [6.87, 0.59, 3.79], [14.06, 3.22, 13.29], [7.82, 7.25, 12.27], [6.14, 11.21, 1.45], [0.63, 13.59, 4.73], [12.38, 0.73, 0.74], [3.14, 10.92, 5.93], [1.94, 13.85, 11.08], [14.23, 11.63, 7.78], [14.31, 8.34, 13.63], [6.64, 5.66, 7.1], [6.74, 0.0, 14.12], [11.71, 11.46, 4.77], [9.03, 1.09, 10.24], [9.58, 9.4, 0.08], [4.25, 6.72, 11.36], [0.41, 2.35, 9.72], [11.06, 9.19, 7.06], [8.7, 10.22, 9.89], [5.75, 0.38, 10.02], [6.48, 3.46, 1.22], [11.67, 3.54, 8.16]]}}, "density": {"method": "The volume that VASP's r²SCAN+rVV10 gave after the learned potential's quench.", "known_error": "It was about 4% under the measured density in 32 chalcogenide glasses and films.", "g_per_cm3": 4.9}, "thermal_conductivity": {"method": "Calculated by the harmonic theory of Allen and Feldman, in r²SCAN+rVV10 without spin, by our plane-wave PAW DFT code. That relaxed the cell's atoms again at its volume, to 0.003 eV/Å, and found its force constants by perturbation theory, at 300 eV and Γ. They were interpolated to 4×4×4 wavevectors, with the long-ranged forces of the Born charges. A mode's diffusivity sums its couplings to the others by the heat flux, and we gave that sum's delta function a Gaussian's standard deviation of 0.35 meV, which is four spacings of the lower half of the modes. The modes have Bose–Einstein statistics, and the structure is frozen at every temperature. Anharmonicity, the long free paths of sound waves, any electrons' heat and a film's interfaces are left out.", "known_error": "It usually reads low, and it failed its check on changes. For about 35 chalcogenide glasses and films at room temperature, it gave a median of about 0.75 of the measured value, and 0.6 to 1.15 for eight in ten. Most bulk selenides read about 0.7, as did Ge₂Sb₂Te₅, the best-measured film, while one laboratory's films and two Te-rich glasses mostly read high. It followed the changes among bulk Ge–Ga–Se glasses, but among like tellurides it did worse than assuming none. Other temperatures are unchecked, and many such glasses soften or crystallise below 600 K.", "cautions": ["Some of these results are doubtful; see the notes after them."], "at_300_k_w_per_m_k": 0.162, "along_x_y_and_z_at_300_k_w_per_m_k": [0.177, 0.158, 0.151], "by_temperature_w_per_m_k": {"100 K": 0.145, "150 K": 0.155, "200 K": 0.159, "250 K": 0.161, "300 K": 0.162, "400 K": 0.163, "500 K": 0.164, "600 K": 0.164}, "notes_on_the_results": {"cautions": ["In this cell, some interpolated modes away from Γ are imaginary, and are left out."]}}, "run_times": ["r²SCAN+rVV10 relaxation, perturbation theory with a field and Allen–Feldman sums in our DFT code (98 atoms): 1,113 s on 16 vCPUs (AMD EPYC)."]}